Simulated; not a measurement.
{"formula": "PbTa4O11", "space_group": "R32", "property": "spin–orbit splittings at the band edges", "method": {"name": "r²SCAN with spin–orbit coupling", "program": "dft", "known_error": "In our tests on 11 semiconductors with no atom heavier than tellurium, r²SCAN's split-off energies were typically 5% under the measured ones (in Carrier and Wei, arXiv:cond-mat/0403409), while its gaps are usually too narrow, and its spin splittings have had only one test against measurement (Sakano et al., arXiv:1205.3005)."}, "notes": ["The bands, and so the gap, were made self-consistent with spin–orbit coupling, with no atom moved.", "Coordinates of k are in the reciprocal axes of the conventional cell.", "The remaining notes are on the crystal's structure and ground state.", "In a wide-gap oxide of Ti, V, Nb, Ta, Mo or W, the gap in r²SCAN is typically 0 to 15% below the measured edge of absorption, by our tests."], "values": {"r²SCAN_gap_without_the_coupling_eV": 3.7, "r²SCAN_gap_with_the_coupling_eV": 3.62, "valence_top_at": "zone-boundary point k = (0.5, 0, 0.5)", "conduction_bottom_at": "near k = (0.04, 0.48, 1)", "valence_spin_splitting_meV": 0, "valence_spin_splitting_coefficient_α_eV_Å": "under 0.05", "conduction_spin_splitting_meV": 15, "conduction_spin_splitting_coefficient_α_eV_Å": 0.18}, "measured": ["Measured on PbTa4O11 (R3): band gap 3.8 eV (powder)."], "structure": {"cell": {"a": 6.245, "c": 36.943}, "sites": [["Pb", "6c", 0, 0, 0.082], ["Ta", "6c", 0, 0, 0.2506], ["Ta", "9d", 0.3683, 0, 0], ["Ta", "9e", 0.6429, 0, 0.5], ["O", "6c", 0, 0, 0.1562], ["O", "6c", 0, 0, 0.3434], ["O", "9d", 0.7511, 0, 0], ["O", "9e", 0.2439, 0, 0.5], ["O", "18f", 0.0257, 0.2687, 0.2811], ["O", "18f", 0.0518, 0.7718, 0.7817]], "relaxed_in": "r²SCAN", "starting_structure": "a measured one from the Crystallography Open Database"}, "ground_state": {"method": "r²SCAN", "program": "dft", "energy_above_hull_meV_per_atom": 0, "magnetic_order": "none"}, "notes_on_the_results": {"notes": ["Without the coupling, neither edge is a threefold level that lies clear of the other bands, so no split-off energy is given.", "Spins at the valence edge: the band's two branches lie within 1 meV of each other. Near the zone-boundary point k = (0.5, 0, 0.5) they have no splitting that is linear in k, or one with a coefficient under 0.05 eV Å. The fit gives about 0.028, which is too small to be resolved here.", "Spins at the conduction edge: the band's two branches lie 15 meV apart. The edge lies 0.042 Å⁻¹ from the zone-boundary point k = (0, 0.5, 1), where time reversal makes them meet, and 3.9 meV lower than the band there. Near that point they part by 2αk, with a linear coefficient α of 0.18 eV Å along [1 0 0], 0.08 roughly along [1 2 0], and next to nothing at right angles to both. The spins turn the opposite way to k as k goes round the point, in Dresselhaus's pattern. Their component along any one axis makes up at most 83% of their squared length, with each direction of k weighted by its splitting squared. The points that are equivalent to it, or nearly, have other axes, and over them all the share is 49%. Rashba's pattern makes up 0% of the spins' squared length, with the same weights.", "The remaining notes are on the crystal's structure and ground state.", "The crystal's relaxation began in space group R3 with 32 atoms in the primitive cell, and ended within 0.03 Å of the higher symmetry of space group R32."]}, "run_times": {"this_property": ["r²SCAN+SOC single point with band energies (32 atoms, 32 k-points, with a search for the band edges over many further k-points): 88 s on 16 vCPUs (AMD EPYC)."]}}